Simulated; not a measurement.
{"formula": "NaCeAgSe3", "space_group": "P2_1/m", "property": "Bader charges", "method": {"name": "r²SCAN+rVV10, with Bader's analysis of the density", "program": "our DFT code", "known_error": "In our tests on over 100 crystals, our DFT code's and VASP's mean charges of an element differed by 0.01 e in the median, and by about 0.3 e at most, in perchlorates, where our DFT code's match a calculation with all the electrons."}, "notes": ["Sites are numbered by element in the order of the structure's list, and are given only where an element's atoms differ by 0.05 e or more.", "A Bader charge is not an oxidation state: in a salt it's usually smaller, and in an alloy it also counts how the atoms share the space.", "Our own script averages the atoms' charges, and gives any maximum of the density on a bond between two like atoms of a non-metal or metalloid to those atoms.", "The remaining notes are on the crystal's structure and ground state.", "r²SCAN leaves the 4f electron of trivalent Ce at the Fermi level, which can make an insulator a metal. A partly filled 4f shell has several states in r²SCAN, and a calculation can end in one that is up to 0.1 eV per atom above the lowest.", "r²SCAN+rVV10 puts Cu's and Ag's filled d levels too high, so such a compound's gap is typically 0.6 to 1.1 eV too narrow, and can close."], "caution": "The crystal's structure or ground state is in some doubt; see the notes after the results.", "structure": {"cell": {"a": 7.665, "b": 4.202, "c": 9.766, "beta": 103.32}, "sites": [["Na", "2e", 0.2635, 0.25, 0.3062], ["Ag", "2e", 0.0844, 0.25, 0.5867], ["Ce", "2e", 0.6989, 0.25, 0.1595], ["Se", "2e", 0.0549, 0.25, 0.848], ["Se", "2e", 0.5652, 0.25, 0.8556], ["Se", "2e", 0.7163, 0.25, 0.4532]], "relaxed_in": "r²SCAN+rVV10", "starting_structure": "a calculated one from the Alexandria database"}, "values": {"mean_charges_e": {"Na": 0.87, "Ag": 0.17, "Ce": 1.82, "Se": -0.95}, "charges_of_unlike_sites_e": {"Se1": -0.93, "Se2": -1.08, "Se3": -0.85}, "mean_basin_volumes_Å3": {"Na": 10.4, "Ag": 19.8, "Ce": 19.3, "Se": 34.5}}, "ground_state": {"method": "r²SCAN+rVV10", "program": "our DFT code", "energy_above_hull_meV_per_atom": 45, "magnetic_order": "none"}, "notes_on_the_results": {"notes": ["The remaining notes are on the crystal's structure and ground state.", "The crystal's relaxation moved far from the starting structure.", "Its Ce comes out tetravalent, with no moment, which is doubtful in a compound without N, O, F or Cl: in our tests Ce was trivalent in all 30 such compounds that had a gap and a measured structure, though most of their formulas ask for that. So the real crystal, if it exists, may have moments on Ce, and then a narrower gap or none, whatever the method's usual error."]}, "run_times": {"this_property": ["Our DFT code, r²SCAN+rVV10 single point with Bader charges (12 atoms, 120 k-points): 49 s on 16 vCPUs (Intel Xeon)."]}}